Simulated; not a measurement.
{"material": "amorphous Zn₀.₆La₀.₄O₁.₂ on Si", "family": "amorphous insulators on silicon, germanium and other cubic channels", "design": {"channel": "Si", "host": "Zn", "guest": "La", "share": 0.4, "nitrogen": 0}, "what": "one periodic stack of amorphous Zn₀.₆La₀.₄O₁.₂ and Si(001), with two interfaces", "formula": "La22Zn33O82Si88", "method": "A stack is periodic, with two abrupt interfaces on Si(001), and has no native oxide, interlayer, hydrogen or fixed charge. The insulator has just enough extra anions to take the electrons of the faces' cut bonds. The insulator was melted and quenched between the faces by the learned potential PET-MAD, with every mass set to 25 u, under restraints that keep the channel whole, its back bonds free of anions, the anions apart and the film unpolarised. Then r²SCAN relaxed it for up to about eight steps at one k-point, with the channel's inner planes held, and lined up the two sides by the potentials at their atoms. The insulator's edges are medians over 6 cells of the glass alone, which PET-MAD quenched and r²SCAN relaxed. They are from PBE0 with 1/ε∞ of exact exchange, in one snapshot of PET-MAD's zero-point and 300 K vibrations. The channel's edges are HSE06's at r²SCAN's lattice, with the valence edge raised as spin–orbit coupling raises r²SCAN's. The code is our DFT code, but for the channel's lattice and spin–orbit shift and the glass's ε∞, which are VASP's.", "check_against_measurements": {"summary": "This method failed its check, against internal photoemission from one group on 12 channels and photoemission from seven groups on silicon. Between channels, a change in the insulator's conduction edge over the channel's valence edge was 0.68 eV off (root mean square), where 0.5 was allowed and predicting no change gives 0.70. A change of insulator was 0.69 eV off for electrons, against 0.64, and 0.87 for holes, against 0.92. Without silica, both were about twice as far off as predicting no change. Against internal photoemission, the conduction edges of insulators other than silica lay 0.5 eV too low on silicon, on average, and 0.5 eV too high on germanium. Barriers for holes were 0.7 eV too high on average, and Al₂O₃'s and HfO₂'s on silicon 0.9 to 2.3 eV too high. Nine of the alloy channels weren't compared, SiGe among them. The channel's gap, which the barrier for electrons subtracts, is unchecked, as are the density, the permittivity and the bonds.", "properties": {}}, "caveats": ["The potential feels no long-range field, and it sets where the ions near the interface end up, and so the interface's dipole. Melting eight pairs again in r²SCAN moved their mean barriers by up to 0.7 eV, and the standard errors leave that out.", "A stack has a gap if r²SCAN gives it over 0.3 eV at its one k-point. The others are averaged in, and the mean is unsound if they are the majority.", "By our own rule, a cell is partly crystallised if its cations' strongest Bragg peak is over half a perfect crystal's. Glassy ones have 0.15 to 0.4 of it, and some lie between.", "The hybrid's gaps of these glasses can miss those of real films by about 2 eV either way. Silica's is 9.9 eV against a measured 8.9 (Afanas'ev and Stesmans, 2000)."], "this_stack": {"electron_barrier_ev": 0.64, "hole_barrier_ev": 2.55, "r2scan_gap_at_one_k_point_ev": 1.131}, "mean_of_all_stacks": {"electron_barrier_ev": 0.856, "hole_barrier_ev": 2.334, "percent_with_a_gap": 70.0}, "partly_crystallised": false, "strongest_bragg_peak_of_the_cations": 0.275, "mean_atom_of_the_channel_faces": {"bonds_to_insulator_anions": 2.062, "bonds_to_insulator_cations": 0.0, "bonds_along_the_face": 0.0, "share_with_under_four_bonds": 0.0}, "largest_force_left_ev_angstrom": 0.371, "quench_ps": 14.4, "structure_from_learned_potential": {"lattice_angstrom": [[10.88, 0.0, 0.0], [0.0, 10.88, 0.0], [0.0, 0.0, 32.612]], "sites_fractional": [["Si", 0.9819, 0.9813, 0.4167], ["Si", 0.2786, 0.2756, 0.4188], ["Si", 0.0163, 0.5154, 0.4139], ["Si", 0.2226, 0.723, 0.4191], ["Si", 0.5271, 0.0148, 0.4135], ["Si", 0.7294, 0.2293, 0.4184], ["Si", 0.4863, 0.4876, 0.4213], ["Si", 0.7808, 0.7666, 0.4164], ["Si", 0.1309, 0.3733, 0.376], ["Si", 0.3763, 0.1251, 0.376], ["Si", 0.1258, 0.8722, 0.3759], ["Si", 0.3744, 0.6244, 0.3782], ["Si", 0.6264, 0.379, 0.3776], ["Si", 0.8751, 0.1256, 0.3762], ["Si", 0.6335, 0.8708, 0.3747], ["Si", 0.8801, 0.6263, 0.3727], ["Si", 0.0015, 0.2501, 0.3347], ["Si", 0.25, 0.0002, 0.3345], ["Si", 0.0025, 0.7528, 0.3323], ["Si", 0.2524, 0.5013, 0.334], ["Si", 0.5021, 0.2529, 0.3344], ["Si", 0.7525, 0.0009, 0.3331], ["Si", 0.4992, 0.7486, 0.3351], ["Si", 0.7497, 0.5, 0.3341], ["Si", 0.125, 0.125, 0.2919], ["Si", 0.375, 0.375, 0.2919], ["Si", 0.125, 0.625, 0.2919], ["Si", 0.375, 0.875, 0.2919], ["Si", 0.625, 0.125, 0.2919], ["Si", 0.875, 0.375, 0.2919], ["Si", 0.625, 0.625, 0.2919], ["Si", 0.875, 0.875, 0.2919], ["Si", 0.0, 0.0, 0.2502], ["Si", 0.25, 0.25, 0.2502], ["Si", 0.0, 0.5, 0.2502], ["Si", 0.25, 0.75, 0.2502], ["Si", 0.5, 0.0, 0.2502], ["Si", 0.75, 0.25, 0.2502], ["Si", 0.5, 0.5, 0.2502], ["Si", 0.75, 0.75, 0.2502], ["Si", 0.125, 0.375, 0.2085], ["Si", 0.375, 0.125, 0.2085], ["Si", 0.125, 0.875, 0.2085], ["Si", 0.375, 0.625, 0.2085], ["Si", 0.625, 0.375, 0.2085], ["Si", 0.875, 0.125, 0.2085], ["Si", 0.625, 0.875, 0.2085], ["Si", 0.875, 0.625, 0.2085], ["Si", 0.0, 0.25, 0.1668], ["Si", 0.25, 0.0, 0.1668], ["Si", 0.0, 0.75, 0.1668], ["Si", 0.25, 0.5, 0.1668], ["Si", 0.5, 0.25, 0.1668], ["Si", 0.75, 0.0, 0.1668], ["Si", 0.5, 0.75, 0.1668], ["Si", 0.75, 0.5, 0.1668], ["Si", 0.125, 0.125, 0.1251], ["Si", 0.375, 0.375, 0.1251], ["Si", 0.125, 0.625, 0.1251], ["Si", 0.375, 0.875, 0.1251], ["Si", 0.625, 0.125, 0.1251], ["Si", 0.875, 0.375, 0.1251], ["Si", 0.625, 0.625, 0.1251], ["Si", 0.875, 0.875, 0.1251], ["Si", 0.9975, 0.0049, 0.082], ["Si", 0.247, 0.2513, 0.0819], ["Si", 0.0053, 0.4967, 0.0838], ["Si", 0.2483, 0.7488, 0.0824], ["Si", 0.5026, 0.9982, 0.0832], ["Si", 0.7496, 0.2455, 0.0812], ["Si", 0.502, 0.5015, 0.0827], ["Si", 0.7485, 0.7459, 0.0839], ["Si", 0.1232, 0.3771, 0.0382], ["Si", 0.3815, 0.1281, 0.0419], ["Si", 0.1067, 0.8626, 0.0419], ["Si", 0.3751, 0.6243, 0.0405], ["Si", 0.6225, 0.3729, 0.0401], ["Si", 0.8748, 0.1229, 0.0361], ["Si", 0.6227, 0.8665, 0.0415], ["Si", 0.869, 0.6105, 0.0445], ["Si", 0.9828, 0.2705, 0.9945], ["Si", 0.3028, 0.9995, 0.9923], ["Si", 0.9621, 0.7527, 0.0038], ["Si", 0.2737, 0.4837, 0.9977], ["Si", 0.4822, 0.2718, 0.9965], ["Si", 0.7613, 0.9698, 0.9987], ["Si", 0.4811, 0.761, 0.9969], ["Si", 0.7722, 0.4724, 0.0007], ["O", 0.8347, 0.2824, 0.8707], ["O", 0.039, 0.0406, 0.4578], ["O", 0.8666, 0.3642, 0.9825], ["O", 0.723, 0.5357, 0.9592], ["Zn", 0.1025, 0.9956, 0.5683], ["La", 0.5155, 0.0206, 0.9201], ["La", 0.0191, 0.3668, 0.8414], ["La", 0.5819, 0.3359, 0.5098], ["O", 0.7618, 0.9667, 0.8055], ["O", 0.0938, 0.3802, 0.5231], ["O", 0.2439, 0.9103, 0.5967], ["Zn", 0.6851, 0.2722, 0.698], ["Zn", 0.2945, 0.7839, 0.5557], ["O", 0.3791, 0.9163, 0.527], ["O", 0.571, 0.8305, 0.8768], ["Zn", 0.5252, 0.0517, 0.7524], ["Zn", 0.2451, 0.2953, 0.5252], ["La", 0.394, 0.7271, 0.7481], ["O", 0.6967, 0.8458, 0.5509], ["O", 0.6954, 0.574, 0.8782], ["O", 0.0052, 0.6132, 0.8455], ["O", 0.5473, 0.6509, 0.7027], ["O", 0.8366, 0.0399, 0.641], ["O", 0.1212, 0.5288, 0.6832], ["O", 0.5125, 0.704, 0.9521], ["Zn", 0.8628, 0.4183, 0.5652], ["O", 0.1923, 0.0332, 0.7606], ["O", 0.702, 0.9913, 0.9537], ["O", 0.867, 0.8455, 0.8812], ["O", 0.3679, 0.1243, 0.8754], ["La", 0.7233, 0.2708, 0.7984], ["O", 0.3886, 0.3728, 0.4307], ["O", 0.88, 0.5094, 0.6168], ["O", 0.6977, 0.6984, 0.6337], ["O", 0.6303, 0.0987, 0.8616], ["O", 0.7424, 0.2838, 0.6435], ["Zn", 0.1754, 0.1712, 0.6496], ["O", 0.2279, 0.2248, 0.4623], ["O", 0.1992, 0.2745, 0.7137], ["Zn", 0.3782, 0.5363, 0.5671], ["O", 0.3682, 0.5085, 0.7393], ["Zn", 0.7664, 0.955, 0.747], ["La", 0.37, 0.4273, 0.8078], ["O", 0.9301, 0.1922, 0.7967], ["O", 0.5533, 0.0357, 0.6274], ["O", 0.9416, 0.3666, 0.7167], ["O", 0.8636, 0.6475, 0.7203], ["Zn", 0.0881, 0.6216, 0.7946], ["O", 0.6199, 0.1275, 0.4262], ["O", 0.3911, 0.3719, 0.5431], ["O", 0.8525, 0.4458, 0.8022], ["O", 0.204, 0.8012, 0.8919], ["O", 0.1983, 0.1153, 0.5371], ["Zn", 0.0305, 0.676, 0.7013], ["O", 0.1465, 0.4506, 0.7889], ["Zn", 0.8517, 0.587, 0.4828], ["O", 0.1389, 0.7303, 0.753], ["La", 0.7438, 0.0414, 0.5695], ["O", 0.3205, 0.8127, 0.6848], ["O", 0.2683, 0.4358, 0.872], ["O", 0.4358, 0.5482, 0.6259], ["O", 0.1124, 0.1664, 0.8621], ["O", 0.6785, 0.4014, 0.7411], ["Zn", 0.5354, 0.4805, 0.7217], ["O", 0.772, 0.2678, 0.4642], ["Zn", 0.4718, 0.1703, 0.6617], ["O", 0.2437, 0.5494, 0.9546], ["Zn", 0.8174, 0.5936, 0.8309], ["La", 0.9798, 0.2417, 0.4915], ["La", 0.3982, 0.0848, 0.5745], ["O", 0.9421, 0.4609, 0.453], ["La", 0.2404, 0.0112, 0.8322], ["O", 0.7419, 0.7038, 0.4599], ["O", 0.4626, 0.7002, 0.5624], ["O", 0.8744, 0.2366, 0.5571], ["La", 0.8711, 0.7331, 0.5908], ["Zn", 0.0308, 0.7791, 0.8672], ["O", 0.0489, 0.9156, 0.8253], ["Zn", 0.8903, 0.2125, 0.6219], ["Zn", 0.9568, 0.9402, 0.6683], ["O", 0.1182, 0.6175, 0.4297], ["O", 0.3662, 0.3658, 0.9832], ["O", 0.9179, 0.5836, 0.5358], ["O", 0.3286, 0.2232, 0.6287], ["Zn", 0.058, 0.8864, 0.7665], ["O", 0.879, 0.8762, 0.4278], ["O", 0.4025, 0.8877, 0.9829], ["O", 0.6598, 0.8828, 0.7063], ["Zn", 0.8377, 0.4906, 0.7435], ["La", 0.3406, 0.6284, 0.8981], ["O", 0.5379, 0.5314, 0.4648], ["O", 0.6814, 0.4457, 0.5568], ["Zn", 0.5891, 0.9464, 0.8297], ["La", 0.6831, 0.3725, 0.9066], ["La", 0.6535, 0.471, 0.6263], ["O", 0.3003, 0.0684, 0.9492], ["O", 0.015, 0.7785, 0.6513], ["La", 0.5512, 0.7822, 0.5051], ["O", 0.2199, 0.6273, 0.5612], ["La", 0.2369, 0.2551, 0.9166], ["La", 0.31, 0.4255, 0.6645], ["O", 0.0523, 0.2315, 0.9531], ["O", 0.5138, 0.3429, 0.6781], ["Zn", 0.3123, 0.1883, 0.7461], ["O", 0.02, 0.7125, 0.9602], ["Zn", 0.9761, 0.434, 0.659], ["O", 0.477, 0.9489, 0.454], ["O", 0.0424, 0.2757, 0.6391], ["Zn", 0.7888, 0.8039, 0.8245], ["O", 0.564, 0.3613, 0.8456], ["O", 0.9363, 0.9527, 0.7291], ["O", 0.6839, 0.1269, 0.7336], ["O", 0.8548, 0.852, 0.9883], ["Zn", 0.5924, 0.6798, 0.8395], ["La", 0.4968, 0.7601, 0.6349], ["Zn", 0.6809, 0.0166, 0.6691], ["O", 0.1719, 0.9209, 0.9967], ["La", 0.8977, 0.0629, 0.8581], ["Zn", 0.1811, 0.8391, 0.6455], ["O", 0.5376, 0.2295, 0.952], ["La", 0.7284, 0.7371, 0.9258], ["Zn", 0.1476, 0.8188, 0.9456], ["O", 0.9474, 0.9316, 0.5682], ["Zn", 0.4921, 0.1993, 0.8439], ["Zn", 0.72, 0.7157, 0.6964], ["Zn", 0.1112, 0.4279, 0.7325], ["O", 0.4611, 0.9247, 0.7885], ["Zn", 0.2674, 0.9709, 0.7078], ["La", 0.2652, 0.9954, 0.4742], ["O", 0.4344, 0.2112, 0.7867], ["O", 0.2662, 0.7831, 0.4612], ["O", 0.573, 0.1427, 0.5397], ["O", 0.1264, 0.0177, 0.6721], ["O", 0.4269, 0.6318, 0.8245], ["La", 0.0089, 0.1626, 0.7314], ["O", 0.4083, 0.0805, 0.7082], ["Zn", 0.0919, 0.5466, 0.5374]]}, "structure_after_r2scan": {"lattice_angstrom": [[10.88, 0.0, 0.0], [0.0, 10.88, 0.0], [0.0, 0.0, 32.612]], "sites_fractional": [["Si", 0.9799, 0.9829, 0.4169], ["Si", 0.2804, 0.2781, 0.4184], ["Si", 0.0192, 0.5185, 0.4138], ["Si", 0.2251, 0.7232, 0.419], ["Si", 0.5287, 0.0168, 0.4131], ["Si", 0.7294, 0.2295, 0.4182], ["Si", 0.4848, 0.49, 0.4206], ["Si", 0.7813, 0.7698, 0.4157], ["Si", 0.132, 0.3749, 0.376], ["Si", 0.3775, 0.1269, 0.376], ["Si", 0.1258, 0.874, 0.3768], ["Si", 0.3741, 0.6254, 0.3776], ["Si", 0.6269, 0.3805, 0.3783], ["Si", 0.875, 0.1268, 0.3761], ["Si", 0.6335, 0.8725, 0.3744], ["Si", 0.8806, 0.6275, 0.3731], ["Si", 0.0023, 0.2509, 0.3346], ["Si", 0.2504, 0.0008, 0.3347], ["Si", 0.0034, 0.7536, 0.3325], ["Si", 0.2529, 0.502, 0.3335], ["Si", 0.5033, 0.2544, 0.3343], ["Si", 0.7532, 0.0015, 0.3328], ["Si", 0.4999, 0.7495, 0.3347], ["Si", 0.7503, 0.5005, 0.3342], ["Si", 0.125, 0.125, 0.2919], ["Si", 0.375, 0.375, 0.2919], ["Si", 0.125, 0.625, 0.2919], ["Si", 0.375, 0.875, 0.2919], ["Si", 0.625, 0.125, 0.2919], ["Si", 0.875, 0.375, 0.2919], ["Si", 0.625, 0.625, 0.2919], ["Si", 0.875, 0.875, 0.2919], ["Si", 0.0, 0.0, 0.2502], ["Si", 0.25, 0.25, 0.2502], ["Si", 0.0, 0.5, 0.2502], ["Si", 0.25, 0.75, 0.2502], ["Si", 0.5, 0.0, 0.2502], ["Si", 0.75, 0.25, 0.2502], ["Si", 0.5, 0.5, 0.2502], ["Si", 0.75, 0.75, 0.2502], ["Si", 0.125, 0.375, 0.2085], ["Si", 0.375, 0.125, 0.2085], ["Si", 0.125, 0.875, 0.2085], ["Si", 0.375, 0.625, 0.2085], ["Si", 0.625, 0.375, 0.2085], ["Si", 0.875, 0.125, 0.2085], ["Si", 0.625, 0.875, 0.2085], ["Si", 0.875, 0.625, 0.2085], ["Si", 0.0, 0.25, 0.1668], ["Si", 0.25, 0.0, 0.1668], ["Si", 0.0, 0.75, 0.1668], ["Si", 0.25, 0.5, 0.1668], ["Si", 0.5, 0.25, 0.1668], ["Si", 0.75, 0.0, 0.1668], ["Si", 0.5, 0.75, 0.1668], ["Si", 0.75, 0.5, 0.1668], ["Si", 0.125, 0.125, 0.1251], ["Si", 0.375, 0.375, 0.1251], ["Si", 0.125, 0.625, 0.1251], ["Si", 0.375, 0.875, 0.1251], ["Si", 0.625, 0.125, 0.1251], ["Si", 0.875, 0.375, 0.1251], ["Si", 0.625, 0.625, 0.1251], ["Si", 0.875, 0.875, 0.1251], ["Si", 0.998, 0.0041, 0.0815], ["Si", 0.2444, 0.2548, 0.0818], ["Si", 0.0017, 0.4998, 0.0842], ["Si", 0.2472, 0.7508, 0.083], ["Si", 0.4974, 0.0038, 0.0833], ["Si", 0.7475, 0.2474, 0.081], ["Si", 0.5024, 0.5016, 0.0833], ["Si", 0.7449, 0.7499, 0.0849], ["Si", 0.1224, 0.3848, 0.0387], ["Si", 0.3728, 0.1303, 0.0409], ["Si", 0.1043, 0.8579, 0.0412], ["Si", 0.3795, 0.6304, 0.0427], ["Si", 0.6176, 0.3735, 0.0392], ["Si", 0.8746, 0.1258, 0.0366], ["Si", 0.6204, 0.8734, 0.0433], ["Si", 0.8598, 0.6111, 0.0462], ["Si", 0.9832, 0.275, 0.9963], ["Si", 0.2957, 0.9945, 0.9921], ["Si", 0.9505, 0.7516, 0.0048], ["Si", 0.27, 0.5013, 0.9996], ["Si", 0.47, 0.2813, 0.9953], ["Si", 0.7565, 0.9751, 0.0002], ["Si", 0.485, 0.7674, 0.9986], ["Si", 0.7681, 0.4743, 0.0005], ["O", 0.8252, 0.2898, 0.8699], ["O", 0.0356, 0.0436, 0.4584], ["O", 0.8671, 0.3683, 0.9851], ["O", 0.7236, 0.5359, 0.9579], ["Zn", 0.1061, 0.9855, 0.5639], ["La", 0.5101, 0.0236, 0.9193], ["La", 0.0053, 0.3784, 0.8393], ["La", 0.5797, 0.3382, 0.5076], ["O", 0.758, 0.9754, 0.8038], ["O", 0.0937, 0.3769, 0.5266], ["O", 0.2432, 0.9007, 0.5939], ["Zn", 0.6555, 0.2716, 0.6999], ["Zn", 0.2896, 0.7799, 0.5506], ["O", 0.3759, 0.9165, 0.5248], ["O", 0.5626, 0.8412, 0.8763], ["Zn", 0.5274, 0.0119, 0.739], ["Zn", 0.2459, 0.2939, 0.5227], ["La", 0.3678, 0.7342, 0.7468], ["O", 0.6931, 0.8397, 0.5463], ["O", 0.6787, 0.5835, 0.8779], ["O", 0.9834, 0.6279, 0.8445], ["O", 0.5301, 0.6689, 0.7035], ["O", 0.8201, 0.0287, 0.6286], ["O", 0.108, 0.5388, 0.6808], ["O", 0.523, 0.7111, 0.9543], ["Zn", 0.854, 0.42, 0.5635], ["O", 0.178, 0.041, 0.7534], ["O", 0.6947, 0.9943, 0.9554], ["O", 0.8651, 0.8571, 0.8798], ["O", 0.3598, 0.1215, 0.8768], ["La", 0.7155, 0.2786, 0.7972], ["O", 0.3898, 0.3742, 0.4323], ["O", 0.8649, 0.5054, 0.6171], ["O", 0.6811, 0.7059, 0.6337], ["O", 0.6176, 0.1069, 0.8584], ["O", 0.7183, 0.2737, 0.6456], ["Zn", 0.1526, 0.173, 0.6361], ["O", 0.2262, 0.2278, 0.4619], ["O", 0.193, 0.294, 0.7139], ["Zn", 0.3751, 0.5341, 0.5644], ["O", 0.3527, 0.5181, 0.7383], ["Zn", 0.7664, 0.9834, 0.745], ["La", 0.3544, 0.4401, 0.8082], ["O", 0.9259, 0.2044, 0.7939], ["O", 0.5177, 0.0265, 0.6286], ["O", 0.9346, 0.3876, 0.7184], ["O", 0.8445, 0.6634, 0.7197], ["Zn", 0.0635, 0.6403, 0.7936], ["O", 0.6214, 0.1274, 0.4283], ["O", 0.3915, 0.3686, 0.5416], ["O", 0.8371, 0.4582, 0.8011], ["O", 0.1967, 0.7822, 0.894], ["O", 0.1976, 0.1126, 0.5354], ["Zn", 0.0109, 0.6842, 0.6988], ["O", 0.1346, 0.4736, 0.7896], ["Zn", 0.8498, 0.5895, 0.4812], ["O", 0.1158, 0.7412, 0.7504], ["La", 0.7602, 0.0335, 0.5533], ["O", 0.3039, 0.8188, 0.6821], ["O", 0.2769, 0.4486, 0.8763], ["O", 0.4274, 0.5492, 0.6247], ["O", 0.103, 0.1824, 0.8612], ["O", 0.6616, 0.4129, 0.7391], ["Zn", 0.5197, 0.495, 0.7199], ["O", 0.7731, 0.2693, 0.4642], ["Zn", 0.4506, 0.1747, 0.6585], ["O", 0.2395, 0.5911, 0.9604], ["Zn", 0.7999, 0.6039, 0.8302], ["La", 0.9838, 0.25, 0.4884], ["La", 0.3992, 0.0838, 0.5707], ["O", 0.9471, 0.4637, 0.4538], ["La", 0.2367, 0.0406, 0.8247], ["O", 0.7391, 0.7048, 0.4588], ["O", 0.4567, 0.6969, 0.559], ["O", 0.871, 0.2391, 0.5558], ["La", 0.8554, 0.7326, 0.5887], ["Zn", 0.0319, 0.7903, 0.867], ["O", 0.0492, 0.9246, 0.8231], ["Zn", 0.8625, 0.2123, 0.6181], ["Zn", 0.9447, 0.95, 0.6627], ["O", 0.1192, 0.6203, 0.4309], ["O", 0.3581, 0.3834, 0.9821], ["O", 0.9102, 0.5801, 0.5354], ["O", 0.3101, 0.2283, 0.6242], ["Zn", 0.0473, 0.9049, 0.7629], ["O", 0.8774, 0.8787, 0.4299], ["O", 0.403, 0.89, 0.9834], ["O", 0.6507, 0.909, 0.7047], ["Zn", 0.819, 0.5049, 0.7424], ["La", 0.3552, 0.6411, 0.8967], ["O", 0.5326, 0.5398, 0.4644], ["O", 0.6729, 0.4459, 0.5569], ["Zn", 0.581, 0.9558, 0.8266], ["La", 0.6694, 0.3801, 0.9042], ["La", 0.6422, 0.4685, 0.6259], ["O", 0.2948, 0.0714, 0.9508], ["O", 0.9985, 0.7838, 0.6483], ["La", 0.5407, 0.7703, 0.4993], ["O", 0.2156, 0.6242, 0.56], ["La", 0.2317, 0.2542, 0.9161], ["La", 0.2933, 0.4291, 0.6619], ["O", 0.0518, 0.2363, 0.9548], ["O", 0.4932, 0.3456, 0.678], ["Zn", 0.3077, 0.1964, 0.7427], ["O", 0.9892, 0.702, 0.9598], ["Zn", 0.963, 0.4372, 0.6597], ["O", 0.4775, 0.949, 0.4533], ["O", 0.0084, 0.2623, 0.6464], ["Zn", 0.7857, 0.8164, 0.825], ["O", 0.5527, 0.3649, 0.8418], ["O", 0.9282, 0.9716, 0.7233], ["O", 0.6631, 0.1403, 0.7398], ["O", 0.849, 0.8569, 0.9907], ["Zn", 0.5863, 0.697, 0.837], ["La", 0.4761, 0.7642, 0.6313], ["Zn", 0.6692, 0.0123, 0.6568], ["O", 0.1713, 0.9069, 0.9963], ["La", 0.899, 0.0722, 0.8551], ["Zn", 0.1658, 0.8382, 0.6414], ["O", 0.524, 0.2412, 0.9505], ["La", 0.7329, 0.7417, 0.9254], ["Zn", 0.1499, 0.7578, 0.9495], ["O", 0.952, 0.9176, 0.5616], ["Zn", 0.4763, 0.2057, 0.843], ["Zn", 0.7004, 0.7316, 0.6955], ["Zn", 0.1073, 0.4481, 0.7328], ["O", 0.4549, 0.9245, 0.7849], ["Zn", 0.2523, 0.9823, 0.701], ["La", 0.2636, 0.994, 0.4714], ["O", 0.3556, 0.2203, 0.7973], ["O", 0.2749, 0.7788, 0.4615], ["O", 0.5774, 0.1444, 0.5378], ["O", 0.115, 0.0228, 0.6636], ["O", 0.421, 0.6444, 0.8238], ["La", 0.0046, 0.1828, 0.7244], ["O", 0.3978, 0.0875, 0.7071], ["Zn", 0.0847, 0.5463, 0.5368]]}, "definitions": "The barrier for holes is the channel's valence edge less the insulator's, and that for electrons is the insulator's conduction edge less the channel's. By our own rule, the glass's valence edge passes over one filled level for every 20 anions, which in oxides usually puts it 0.2 to 0.7 eV under the highest, and with nitrogen can put it further. Its conduction edge passes over up to as many empty levels that are spread over fewer than ten atoms.", "run_times": ["r²SCAN and HSE06 on the channel's crystal in our DFT code (8 atoms): 26 s on 16 vCPUs (Intel Xeon).", "melt, quench and vibrations of the glass with PET-MAD, 6 runs (110 atoms): 970 to 1,112 s each on 4 vCPUs (Intel Xeon).", "r²SCAN relaxation of the glass in our DFT code, 6 runs (110 atoms): 171 to 630 s each on 16 vCPUs (AMD EPYC, Intel Xeon).", "levels of the glass in our DFT code, once with HSE06 and twice with dielectric-dependent PBE0, 6 runs (110 atoms): 381 to 832 s each on 16 vCPUs (AMD EPYC).", "melt and quench of the insulator on the channel with PET-MAD, 10 runs (225 atoms): 616 to 3,151 s each on 16 vCPUs (AMD EPYC, Intel Xeon).", "r²SCAN relaxation of the stack in our DFT code, 10 runs (225 atoms): 190 to 814 s each on 16 vCPUs (AMD EPYC, Intel Xeon)."]}